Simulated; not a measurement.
{"what": "The passage of one Sc atom through monolayer GaSe with no defect.", "series": ["Metals through monolayer GaSe with no defect (the metal changes)", "Sc through openings in monolayer GaSe (the opening changes)", "Sc through sheets with no defect (the sheet changes)"], "method": "Plane-wave PAW DFT in our DFT code, with a smooth cutoff about 450 eV, Gaussian smearing of 0.01 eV, a dipole correction and a search for lower electronic states at each minimum and top. Structures, and every value that names no other method, are from r²SCAN+rVV10 on Γ alone, at its own lattice constant. The values of HSE06+rVV10, rev-vdW-DF2, RPBE are single points at those structures, and not their own minima or saddles. HSE06's rVV10 has our DFT code's own fitted damping. RPBE has no dispersion. Each value under energies includes the change that r²SCAN+rVV10 gave on a Γ-centred 3×3 k-mesh. The periodic cell is neutral, with one guest, and the sheet free-standing, with no substrate, metal film or field. Energies are static, with no zero-point or thermal terms, and with collinear spin and no spin–orbit coupling.", "search": "The learned potential PET-MAD-S 1.6 proposed the structures: it dropped the atom on up to ten spots of each face (or of one, where they're alike) and put it at 16 random places in the sheet, all within 2.8 Å of the cell's middle, and relaxed 5 ways through, of which 3 had their minima relaxed in DFT. The minima and tops given here were then relaxed in r²SCAN+rVV10, with every atom free and the cell fixed, the tops by a climbing elastic band. The atom was also dropped on any of the usual sites that those lacked in r²SCAN+rVV10 itself. The path is the lowest over all those hops, which may be joined through copies by symmetry. Hops that looked far lower than the highest weren't climbed. No path was tried on which the atom stays behind in place of one of the sheet's, so a lower route may exist. Bands were split at their relaxed dips, which then count as stops. The landings and the path were chosen on the coarser k-mesh. In choosing the deepest minimum, one more within 0.15 eV of the lowest was also compared on the finer one.", "lab_check": "The barriers are unchecked, as we found no measured one for a metal's passage through a known opening. Against related measurements, mostly on supported sheets or bulk crystals, r²SCAN+rVV10 missed two of our marks. Taking a top under the free atom's energy plus 0.3 eV as passable, it gave 4 of 5 reported outcomes (3 of them inferred with DFT's help), but not the only one that was blocked, Au at bilayer silica. For K on graphene it gave a binding 46% (0.46 eV) stronger, and a height just over 7% lower, than those on graphite, against marks of 25% and 7%. It met our marks on 6 bond lengths in graphene's holes (1.2% off on average; 4 are EXAFS fits of N-doped carbon powders) and on adatoms' sites and magnetism (5 of 6 right, but not Co's site).", "known_errors": "The search can miss a lower path or minimum. A second one, with other random starts and twice the effort, moved 5 of 58 random cases' barriers by over 0.1 eV: one down by 0.4 eV (53%), and four up by 8 to 14%. Another learned potential led DFT to a barrier over 0.1 eV lower in 2 of 27 (by 4 to 5%), and to such a deeper minimum in 1 of 28 (by 7% of its binding). Cells about twice as large moved 10 barriers by 0.05 eV on average (1.5% of their mean, but 45% of the smallest), and their binding energies by up to 7%, though the cases that depend most on the k-mesh weren't among them. In 4 cases VASP, on the same structures, differed by up to 0.02 eV in the barrier (at most 8%) and up to 0.13 eV in the binding energy (29% of that one).", "definitions": "A minimum counts if the guest has pulled none of the sheet's atoms from its place, or else only where no other was found. A landing is the lowest such one that an atom dropped from that side relaxed into, which can lie within the sheet, or at which the proposed paths stopped at over 2.9 Å from the middle on that side, if the way from there has the same top. A barrier is the path's top over that landing, so it leaves out the energy to get away again afterwards. The binding energy is the free atom's and the empty sheet's, less that of the deepest minimum that counts, which needn't lie on the path. A height is over the sheet's middle plane, as that lies about the atom. The solid metal is hcp Sc. An atom is out of its place if it has lost over half of its bonds or, except at a landing, if the guest has taken its site. Such exchanges weren't searched for, and can lie much deeper.", "doubts": ["Some of these results are doubtful; see the notes after them."], "empty_sheet": {"cell": "Ga32Se32", "unstrained_lattice_constant_A": 3.751, "faces_are_alike": true, "widest_straight_channel_radius_to_the_nuclei_A": 2.17, "cell_moment_muB": {"r²SCAN+rVV10": 0.0, "HSE06+rVV10": 0.0, "rev-vdW-DF2": 0.0, "RPBE": 0.0}, "highest_filled_and_lowest_empty_level_from_the_upper_vacuum_eV": {"r²SCAN+rVV10": [-6.15, -3.47], "HSE06+rVV10": [-6.45, -3.37]}}, "free_atom_moment_muB": {"r²SCAN+rVV10": 1.0, "HSE06+rVV10": 1.0, "rev-vdW-DF2": 1.0, "RPBE": 1.0}, "outcome": "A trap lies on the path, out of which the atom has to climb about 1.5 eV in r²SCAN+rVV10, more than the barrier from above.", "energies": {"barrier_from_above_eV": {"r²SCAN+rVV10": 0.75, "HSE06+rVV10": 0.61, "rev-vdW-DF2": 0.9, "RPBE": 1.03}, "binding_energy_eV": {"r²SCAN+rVV10": 2.48, "HSE06+rVV10": 2.19, "rev-vdW-DF2": 2.55, "RPBE": 2.01}, "top_over_the_free_atom_eV": {"r²SCAN+rVV10": -1.74, "HSE06+rVV10": -1.58, "rev-vdW-DF2": -1.65, "RPBE": -0.98}, "deepest_minimum_over_the_solid_metal_eV": {"r²SCAN+rVV10": 1.71}, "top_over_the_solid_metal_eV": {"r²SCAN+rVV10": 2.46}}, "agreement": {"barrier_from_above": "The 4 functionals span 0.42 eV (56% of r²SCAN+rVV10's value), and agree on the sign.", "binding_energy": "The 4 functionals span 0.54 eV (22% of r²SCAN+rVV10's value), and agree on the sign.", "top_over_the_free_atom": "The 4 functionals span 0.76 eV (44% of r²SCAN+rVV10's value), and agree on the sign."}, "landing_from_above": {"height_A": 3.25, "nearest_neighbours_A": {"Se": [2.56, 2.57, 2.58], "Ga": [2.6]}, "guest_hirshfeld_moment_muB": 0.33, "guest_bader_charge_e": 1.55, "sheet_bonds_opened": ["Ga–Se from 2.46 to 2.97 Å", "Ga–Se from 2.46 to 4.01 Å", "Ga–Se from 2.46 to 3.51 Å"], "largest_move_of_a_sheet_atom_A": 1.24, "cell_moment_muB": {"r²SCAN+rVV10": 1.0, "HSE06+rVV10": 1.0, "rev-vdW-DF2": 1.0, "RPBE": 1.0}, "highest_filled_and_lowest_empty_level_from_the_upper_vacuum_eV": {"r²SCAN+rVV10": [-4.98, -4.13], "HSE06+rVV10": [-5.14, -4.03]}}, "top_of_the_path": {"height_A": 0.11, "nearest_neighbours_A": {"Se": [2.51, 2.53], "Ga": [2.75, 2.79, 2.79, 2.85, 2.85, 3.04]}, "guest_hirshfeld_moment_muB": 0.51, "guest_bader_charge_e": 1.33, "sheet_bonds_opened": ["Ga–Se from 2.46 to 3.73 Å", "Ga–Se from 2.46 to 3.14 Å"], "largest_move_of_a_sheet_atom_A": 0.9, "cell_moment_muB": {"r²SCAN+rVV10": 1.0, "HSE06+rVV10": 1.0, "rev-vdW-DF2": 1.0, "RPBE": 1.0}, "highest_filled_and_lowest_empty_level_from_the_upper_vacuum_eV": {"r²SCAN+rVV10": [-4.62, -3.82], "HSE06+rVV10": [-4.88, -3.65]}, "energy_of_bending_the_sheet_alone_eV": 2.94}, "lower_minimum_with_an_atom_of_the_sheet_out_of_its_place": {"under_the_deepest_that_counts_eV": 0.79, "height_A": -2.6, "from_the_axis_A": 2.03, "nearest_neighbours_A": {"Se": [2.5, 2.62, 2.63], "Ga": [2.74, 2.96]}, "sheet_bonds_opened": ["Ga–Ga from 2.43 to 4.16 Å", "Ga–Se from 2.46 to 4.85 Å", "Ga–Se from 2.46 to 4.23 Å", "Ga–Se from 2.46 to 3.98 Å", "Ga–Se from 2.46 to 4.23 Å"], "sheet_bonds_made": ["Ga–Ga from 4.47 to 2.41 Å", "Ga–Ga from 3.75 to 2.52 Å", "Ga–Ga from 3.75 to 2.59 Å"]}, "path": {"about": "From above to below, in r²SCAN+rVV10, without the finer mesh. Energies count from the landing from above, and the images' include the smearing's entropy.", "steps": [{"minimum_eV": 0.0, "height_A": 3.25, "nearest_neighbours_A": {"Se": [2.56, 2.57, 2.58], "Ga": [2.6]}}, {"hop": "climbed", "top_eV": 0.18, "images_height_A": [3.26, 3.44, 3.24, 2.47, 1.66, 1.63, 1.66], "images_eV": [0.0, 0.18, 0.0, 0.03, -0.67, -0.38, -0.68], "images_cell_moment_muB": [1.0, 1.0, 1.0, 1.0, 1.0, 1.0, 1.0]}, {"minimum_eV": -0.68, "height_A": 1.66, "nearest_neighbours_A": {"Se": [2.54, 2.57, 2.57], "Ga": [2.74, 2.75]}}, {"hop": "climbed", "top_eV": 0.83, "images_height_A": [1.66, 1.82, 1.61, 0.95, 0.52, 0.11, 0.02, -0.25, -0.67], "images_eV": [-0.68, -0.54, -0.15, 0.27, 0.28, 0.83, 0.66, 0.44, 0.24], "images_cell_moment_muB": [1.0, 1.0, 1.0, 1.0, 1.0, 1.0, 1.0, 1.0, 1.0]}, {"minimum_eV": 0.24, "height_A": -0.67, "nearest_neighbours_A": {"Se": [2.56, 2.9, 3.03, 3.04], "Ga": [2.8, 2.82, 3.01, 3.01]}}, {"hop": "a copy of another by symmetry", "top_eV": 0.27, "images_height_A": [-0.67, -0.95, -1.38, -1.62, -1.69, -1.78, -1.65, -1.66], "images_eV": [0.24, 0.27, 0.07, -0.16, -0.27, -0.48, -0.64, -0.68], "images_cell_moment_muB": [1.0, 1.0, 1.0, 1.0, 1.0, 1.0, 1.0, 1.0]}, {"minimum_eV": -0.68, "height_A": -1.66, "nearest_neighbours_A": {"Se": [2.54, 2.57, 2.58], "Ga": [2.74, 2.74]}}, {"hop": "a copy of another by symmetry", "top_eV": 0.18, "images_height_A": [-1.66, -1.63, -1.66, -2.47, -3.24, -3.44, -3.26], "images_eV": [-0.68, -0.38, -0.67, 0.03, 0.0, 0.18, 0.0], "images_cell_moment_muB": [1.0, 1.0, 1.0, 1.0, 1.0, 1.0, 1.0]}, {"minimum_eV": 0.0, "height_A": -3.25, "nearest_neighbours_A": {"Se": [2.56, 2.57, 2.58], "Ga": [2.6]}}], "higher_paths_tops_eV": [0.94, 0.95]}, "structures": {"about": "Cartesian positions in Å, from r²SCAN+rVV10, of the guest and of 24 of the sheet's atoms about its way.", "cell": [[15.003, 0.0, 0.0], [-7.501, 12.993, 0.0], [0.0, 0.0, 19.0]], "empty": ["Ga 0.00 2.17 1.22", "Ga 0.00 2.17 -1.22", "Se 1.88 1.08 2.37", "Se 1.88 1.08 -2.37", "Ga 1.88 -1.08 1.22", "Ga 1.88 -1.08 -1.22", "Se 3.75 -2.17 2.37", "Se 3.75 -2.17 -2.37", "Se -1.88 -5.41 2.37", "Se -1.88 -5.41 -2.37", "Se -3.75 -2.17 2.37", "Se -3.75 -2.17 -2.37", "Ga -3.75 2.17 1.22", "Ga -3.75 2.17 -1.22", "Se -1.88 1.08 2.37", "Se -1.88 1.08 -2.37", "Ga 0.00 -4.33 1.22", "Ga 0.00 -4.33 -1.22", "Se 1.88 -5.41 2.37", "Se 1.88 -5.41 -2.37", "Ga -1.88 -1.08 1.22", "Ga -1.88 -1.08 -1.22", "Se 0.00 -2.17 2.37", "Se 0.00 -2.17 -2.37"], "landing_from_above": ["Sc -1.69 -1.21 2.95", "Ga -0.01 2.17 1.24", "Ga -0.06 2.15 -1.20", "Se 1.89 1.11 2.38", "Se 1.86 1.07 -2.26", "Ga 1.89 -1.13 1.35", "Ga 1.78 -1.11 -1.12", "Se 3.87 -2.15 2.37", "Se 3.70 -2.14 -2.28", "Se -1.90 -5.39 2.38", "Se -1.84 -5.36 -2.26", "Se -4.01 -2.25 2.55", "Se -3.92 -2.23 -2.71", "Ga -3.72 2.16 1.21", "Ga -3.72 2.17 -1.24", "Se -1.87 1.33 2.59", "Se -1.89 1.20 -2.55", "Ga -0.05 -4.14 1.35", "Ga 0.01 -4.20 -1.12", "Se 1.90 -5.46 2.37", "Se 1.86 -5.38 -2.29", "Ga -1.86 -2.10 0.52", "Ga -2.04 -1.05 -1.61", "Se 0.58 -2.39 3.03", "Se 0.05 -2.16 -2.50"], "top_of_the_path": ["Sc -0.34 -1.97 0.24", "Ga 0.00 2.10 1.19", "Ga -0.01 2.12 -1.24", "Se 1.91 1.09 2.39", "Se 1.91 1.05 -2.33", "Ga 2.06 -1.11 1.38", "Ga 1.99 -1.09 -1.15", "Se 3.90 -2.22 2.46", "Se 3.76 -2.20 -2.37", "Se -1.87 -5.45 2.39", "Se -1.83 -5.42 -2.33", "Se -3.82 -2.17 2.40", "Se -3.89 -2.23 -2.56", "Ga -3.75 2.19 1.16", "Ga -3.76 2.22 -1.27", "Se -1.90 1.14 2.40", "Se -1.89 1.23 -2.56", "Ga 0.12 -4.48 1.38", "Ga 0.06 -4.42 -1.15", "Se 1.99 -5.52 2.46", "Se 1.91 -5.41 -2.37", "Ga -2.63 -0.64 1.00", "Ga -2.60 -0.66 -1.30", "Se 0.26 -2.31 2.65", "Se -0.02 -2.16 -2.26"]}, "notes_on_the_results": {"doubts": ["The finer k-mesh moved r²SCAN+rVV10's binding energy from 2.74 to 2.48 eV, so it probably depends on the cell's size too."]}, "run_times": ["relaxation with r²SCAN+rVV10 in our DFT code (4 atoms): 10 s on 8 vCPUs (AMD EPYC).", "starting structures, relaxed by the learned potential PET-MAD-S 1.6 (64 atoms): 26 s on 4 vCPUs (AMD EPYC).", "r²SCAN+rVV10 relaxations in our DFT code, with searches for lower electronic states, 27 runs (64 to 65 atoms): 45 to 1,565 s each on 16 vCPUs (AMD EPYC, Intel Xeon).", "a search for resting places and paths, by the learned potential PET-MAD-S 1.6 (65 atoms): 1,042 s on 8 vCPUs (AMD EPYC).", "r²SCAN+rVV10 climbing elastic band in our DFT code, with a search for lower electronic states at its top, 18 runs (65 atoms): 550 to 5,790 s each on 16 vCPUs (AMD EPYC, Intel Xeon, Intel Xeon 6975P-C).", "single points in our DFT code, with searches for lower electronic states, by r²SCAN+rVV10, rev-vdW-DF2, RPBE, 5 runs (1 to 65 atoms): 42 to 643 s each on 16 vCPUs (AMD EPYC, AMD EPYC 9755, Intel Xeon, Intel Xeon 6975P-C).", "HSE06+rVV10 single point in our DFT code, started from r²SCAN+rVV10's, with searches for lower electronic states, 2 runs (65 atoms): 27 to 29 s each on one H100.", "single points in our DFT code, with searches for lower electronic states, by r²SCAN+rVV10 (64 atoms): 82 s on 16 vCPUs (Intel Xeon Platinum 8488C).", "HSE06+rVV10 single point in our DFT code, started from r²SCAN+rVV10's, with searches for lower electronic states, 2 runs (1 to 64 atoms): 17 to 24 s each on one H200.", "r²SCAN+rVV10 relaxation of the solid metal in our DFT code (2 atoms): 19 s on 8 vCPUs (AMD EPYC)."]}